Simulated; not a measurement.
{"formula": "Pb3Zr2TiO9", "space_group": "Cm", "property": "relaxed structure and formation energy", "method": {"name": "r²SCAN", "program": "dft", "known_error": "On oxides and halides in our tests, it missed measured formation enthalpies by 0.07 eV per atom and volumes by 1% on average. Its competing phases and elements may have used one too. Put on one zero, their energies agreed within 0.13 meV per atom in nine of ten, but about one magnetic run in fifty ended in another state."}, "notes": ["The values with spin–orbit coupling rest on a further run, with no atom moved. All the others leave it out. In our tests on four compounds of Pb, formation energies lay 0.12 eV per atom below measured enthalpies on average without the coupling, and 0.03 below with it.", "The hull is built from a list of measured and predicted phases of these elements, in the same method. Most of those were relaxed by a learned potential and then loosely by DFT, which in a few left the potential's cell as it was.", "In our tests the cohesive energies of 22 transition metals missed by 0.4 eV per atom on average, and a compound carries its elements' errors in proportion.", "Without spin–orbit coupling, which lowers free atoms of Tl, Pb, Bi and Po, the cohesive energy is too high.", "A label such as Pb1 counts that element's sites, in the structure's order.", "The formation energy is relative to fcc Pb, ω-Zr (lower in r²SCAN than its usual form), ω-Ti (lower in r²SCAN than its usual form) and O₂ molecules.", "In a wide-gap oxide of Ti, V, Nb, Ta, Mo or W, the gap in r²SCAN is typically 0 to 15% below the measured edge of absorption, by our tests.", "With spin–orbit coupling a gap in r²SCAN is usually too narrow, so it needn't be nearer the real one than the gap without."], "caution": "Some of these results are doubtful; see the notes after them.", "structure": {"cell": {"a": 5.765, "b": 17.286, "c": 4.225, "beta": 90.87}, "sites": [["Pb", "2a", 0, 0, 0], ["Pb", "4b", -0.0113, 0.3424, -0.0102], ["Zr", "4b", 0.0229, 0.166, 0.4331], ["Ti", "2a", 0.5265, 0, 0.453], ["O", "2a", 0.5393, 0, 0.8726], ["O", "4b", 0.0571, 0.1599, 0.9064], ["O", "4b", 0.2774, 0.4212, 0.3702], ["O", "4b", 0.3041, 0.2434, 0.3782], ["O", "4b", 0.299, 0.0799, 0.3712]], "relaxed_in": "r²SCAN", "before_relaxation": {"source": "a calculated one from the Materials Project", "space_group": "Cm", "cell": {"a": 5.901, "b": 17.52, "c": 4.227, "beta": 91.32}, "sites": [["Pb", "2a", 0, 0, 0], ["Pb", "4b", 0.0146, 0.3409, 0.0081], ["Zr", "4b", 0.055, 0.1656, 0.4494], ["Ti", "2a", 0.5523, 0, 0.4717], ["O", "2a", 0.582, 0, 0.9029], ["O", "4b", 0.0976, 0.1603, 0.9318], ["O", "4b", 0.319, 0.4218, 0.3995], ["O", "4b", 0.338, 0.2445, 0.4067], ["O", "4b", 0.3444, 0.0815, 0.4076]]}}, "values": {"formation_energy_eV_per_atom": -2.65, "energy_above_hull_meV_per_atom": 27, "cohesive_energy_eV_per_atom": 5.99, "band_gap_eV": 3.1, "gap_is_direct": false, "least_direct_gap_eV": 3.39, "density_g_per_cm3": 7.86, "volume_Å3_per_atom": 14.03, "magnetic_order": "none", "formation_energy_with_spin_orbit_eV_per_atom": -2.587, "band_gap_with_spin_orbit_eV": 2.91, "least_direct_gap_with_spin_orbit_eV": 3.18, "dimensions_of_bonding": 3, "is_polar": true, "nearest_neighbours_Å": {"Ti–O": 1.77, "Zr–O": 2.01, "Pb–O": 2.38}, "neighbours": {"Pb1": "7 O at 2.45 to 2.81 Å [3 more O at 3.16 to 3.24 Å]", "Pb2": "6 O at 2.38 to 2.97 Å [3 more O at 3.12 to 3.20 Å]", "Zr": "6 O at 2.01 to 2.24 Å [ZrO₆ octahedron, uneven bonds, angles 77 to 102°]", "Ti": "6 O (5 at 1.77 to 2.02 and 1 at 2.45 Å) [TiO₆ octahedron, uneven bonds, angles 78 to 101°]", "O1": "2 Ti at 1.77 and 2.45 Å (176° apart) and 3 Pb (1 at 2.70 and 2 at 2.78 Å)", "O2 and O4": "2 Zr at 2.01 to 2.24 Å (163 to 168° apart) and 2 Pb (1 at 2.47 to 2.51 and 1 at 2.81 to 2.97 Å)", "O3": "1 Ti at 2.02 Å, 1 Zr at 2.08 Å (Ti–O–Zr 162°) and 2 Pb at 2.45 and 2.67 Å", "O5": "1 Ti at 1.93 Å, 1 Zr at 2.20 Å and 2 Pb at 2.38 and 2.69 Å"}, "shortest_distances_of_other_pairs_Å": {"Pb–Zr": 3.3, "Pb–Ti": 3.36, "Pb–Pb": 3.92}, "lowest_mixture_of_other_formulas": [{"formula": "ZrO2", "space_group": "P2_1/c", "share_of_atoms": 0.4, "formation_energy_eV_per_atom": -3.742, "structure_is_from": "the Materials Project"}, {"formula": "PbTiO3", "space_group": "P4mm", "share_of_atoms": 0.333, "formation_energy_eV_per_atom": -2.544, "structure_is_from": "the Materials Project"}, {"formula": "PbO", "space_group": "P4/nmm", "share_of_atoms": 0.267, "formation_energy_eV_per_atom": -1.248, "structure_is_from": "the Materials Project"}], "energy_above_that_mixture_meV_per_atom": 27}, "notes_on_the_results": {"notes": ["DFT reaches this structure both by itself and after a learned potential has taken the relaxation's first steps. Its relaxation looked for no distortion of lower symmetry, except any that an order of spins or orbitals brings. A separate calculation of its harmonic phonons, in the same method, gave an imaginary mode. That may mean that the crystal would distort at 0 K. These values are for the structure as given.", "Through its 7 O, Pb1 shares faces with 2 Zr and 1 Ti, edges with 4 Pb and 1 Ti, and corners with 2 Zr and 1 Ti. Through its 6 O, Pb2 shares faces with 1 Zr and 1 Ti, edges with 2 Pb and 2 Zr, and corners with 3 Pb (Pb–O–Pb 104 to 156°), 1 Zr and 1 Ti. Through its 6 O, Zr shares faces with 2 Pb, edges with 2 Pb, and corners with 2 Pb, 4 Zr (Zr–O–Zr 163 to 168°) and 2 Ti. Through its 6 O, Ti shares faces with 3 Pb, an edge with 1 Pb, and corners with 3 Pb, 4 Zr and 2 Ti (Ti–O–Ti 176°).", "Another structure of this formula, one from the Materials Project in space group P3m1, lies 9 meV per atom above the crystal.", "No moments survive from a start with parallel spins.", "The band gap is indirect, from the zone-boundary point k = (0.5, 0.5, 0) to a point near k = (0, 0, 0.26). The least direct gap lies at the zone-boundary point k = (0, 0, 0.5). Here k is in the reciprocal axes of the conventional cell."]}, "run_times": {"relaxation_and_ground_state": ["The learned potential PET-MAD, first guess at the structure, which DFT may not use (15 atoms): 12 s on 4 vCPUs (AMD EPYC).", "r²SCAN single point, 3 runs (15 atoms): from 11 s (32 k-points) to 27 s (48 k-points, spin-polarised) on 4 vCPUs (AMD EPYC), summing to 60 s.", "r²SCAN single point (15 atoms, 216 k-points): 11 s on 16 vCPUs (AMD EPYC).", "r²SCAN relaxation (15 atoms, 48 k-points, 6 steps): 16 s on 16 vCPUs (AMD EPYC).", "r²SCAN relaxation (15 atoms, 32 k-points, 7 steps): 20 s on 4 vCPUs (AMD EPYC).", "r²SCAN single point with band energies (15 atoms, 48 k-points, bands at 98 k-points): 10 s on 16 vCPUs (AMD EPYC).", "r²SCAN single point with band energies, 2 runs (15 atoms, 48 k-points): 18 s (bands at 17 k-points) and 26 s (bands at 56 k-points) on 4 vCPUs (AMD EPYC).", "r²SCAN+SOC single point with band energies, 2 runs (15 atoms, 32 k-points): 18 s (bands at 12 k-points) and 31 s (with a search for the band edges over many further k-points) on 16 vCPUs (AMD EPYC).", "Together these used 32 vCPU-minutes."]}}